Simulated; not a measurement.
{"defect": "a vacancy of O", "place": "0.3 Å into the amorphous SiO₂ from interface 2, amorphous ZrO₂ over amorphous SiO₂", "stack": "amorphous ZrO₂ on amorphous SiO₂", "series": ["the O vacancy in a stack of amorphous ZrO₂ on amorphous SiO₂, by its depth at interface 2, amorphous ZrO₂ over amorphous SiO₂"], "model": "The clean cell has 225 atoms and is 11.0 × 11.0 Å in the plane. It repeats 12 Å of amorphous ZrO₂ and 12 Å of amorphous SiO₂, with no vacuum. The periodic stack has 12 Å of amorphous ZrO₂ and 12 Å of amorphous SiO₂, with two abrupt interfaces and no hydrogen. Both glasses were melted and quenched together, with walls to keep their cations from mixing, on the learned potential NEP89, and then annealed on the learned potential PET-MAD, while a restraint kept the layers from polarising along the normal. This one was chosen from 12 that r²SCAN relaxed, by their energies, gaps, built-in fields and odd coordinations. It was made with Hf, of which Zr then replaced all. r²SCAN aged it by keeping whichever of 483 local disturbances lowered it, and relaxed its atoms and its period at a fixed area. It is one model of many possible local structures.", "method": "Plane-wave PAW DFT in our DFT code, with waves that fade out about a cutoff of 510 eV and end at 561, the one k-point (¼, ¼, ¼) and 0.01 eV of Gaussian smearing. The meta-GGA r²SCAN and the screened hybrid HSE06 each relaxed all the atoms, at a fixed lattice. The learned potential PET-MAD, which knows no charge, relaxed 42 starts near this site and proposed 10 forms. Rough neutral single points, and then the relaxed states' orbitals, suggested which charges could be stable with the Fermi level between about -0.5 and 6.7 eV on HSE06's scale below. No charge past ±4 was tried, nor past ±2 in a cell that differs from the clean one only by an O atom or an added H. r²SCAN relaxed the likeliest forms, and some that were built by rule, with the charge +2, +1, 0 or −1. In each charge that it held, it also relaxed any new form among the lowest two that another learned potential found from those forms and 32 or more distortions. That search had two rounds, whose starts and forms are counted together, repeats included. The second had more and other distortions, and handed up to twice as many forms to r²SCAN. HSE06 relaxed the lowest of them and further starts, with the charge +2, +1, 0 or −1. Each charge's lowest state was then solved again, in every functional, with a free spin and a search for lower electronic states. A charge counts only if it stays at the defect. Its periodic images are removed by this study's own solution of Komsa and Pasquarello's model, with a Gaussian charge and a fitted dipole between layers of calculated permittivity, lined up at the far atoms. As a check, HSE06 relaxed each state again in a cell of twice the area, without that search. A layer's band edges are calculated apart, in the same functional on a k-mesh, and lined up by the potential at its inner atoms. They are the bulk material's, and lack a thin layer's confinement, though a monolayer's are those of the lone sheet. A crystal's have r²SCAN's shift from spin–orbit coupling, which nothing else has, and a glass's lie in the tails of its bands. No energy has vibrations or temperature.", "known_errors": "Against 10 measured levels of dangling bonds at Si and SiC under SiO₂, HSE06 was 0.58 eV off on average (28% of the gap). That failed our check, as it did no better between like cases than predicting no change. On Si its +1/0 levels were on average 0.31 eV too low (28%), and its 0/−1 levels 0.13 eV too high (12%). On SiC those of a C adatom over a second-layer C, which may not be the measured centre, were 2.01 eV too high (62%). Against 46 measured levels of main-group defects in bulk crystals, placed in the middle of such stacks' channels, HSE06 gave a value for 43, and was 0.13 eV off on average (7% of the gap). That missed our marks, but beat predicting no change between like cases. Against 24 measured levels of transition metals placed likewise, HSE06 was 0.18 eV off on average (13% of the gap). That passed our check. Against 9 measured levels in insulators, which are less surely assigned, HSE06 gave a value for 7, and was 0.54 eV off on average (8% of the insulator's calculated gap), mostly too low. That missed our marks, but beat predicting no change between like cases. Against 36 measured valence offsets at insulators, HSE06 was 0.73 eV off on average (36% of their size), mostly too low. That missed our marks, but beat predicting no change between like cases. HSE06's isotropic hyperfine couplings were a median of 22% from 9 measured ones. That missed our marks, but beat predicting no change between like cases. A 4×4 k-mesh moved r²SCAN's formation energies of seven defects by up to 0.03 eV (about 1%) in a stack on Si that is 12 Å wide, and a Si vacancy's by 0.18 eV (about 5%) in one of 11 Å. The search for forms had one round unless the method says two, and it can miss a lower one, above all in a glass. After one round, a harder search put some charge over 0.1 eV lower in r²SCAN in 18 of 70 random defects, by 0.55 eV on average (19% of those formation energies) and up to 1.3. After two, a third round did so in 8 of 50 others, by 0.47 eV on average (23% of those formation energies) and up to 1.0. A state with fewer than two unpaired electrons had our DFT code's light search for lower electronic states, and its standard one lowered none of 180 such states. In 139 defects, VASP's r²SCAN levels on the same structures differed by 0.02 eV on average (0.8% of the first layer's HSE06 gap).", "notes": ["In HSE06's charge +2 the stack has rebonded well beyond the defect, and an atom over 5 Å away has moved by over 1 Å. Its energy and levels include that rearrangement.", "The defect may have further levels in its own layer's wider gap, since a charge whose orbital lies in the bands of amorphous ZrO₂ can't be kept on it here.", "At a level outside the gap of amorphous ZrO₂, one of the two charges would in time give its carrier to those bands. It stays at the defect here, since this thin cell's gap is wider or its own atoms hold it."], "conventions": "Edges, levels and orbitals count from each functional's own valence edge of amorphous ZrO₂, where that layer comes nearest to the defect. A formation energy has the Fermi level there, and exchanges atoms with O₂ molecules. Atoms keep their numbers in the clean stack. The near atoms' places count from the defect's centre, with z across the layers. Each is at its periodic image nearest that, so a bond may cross the cell's edge. An IAO charge is an atom's charge in our DFT code's intrinsic atomic orbitals. A distortion includes any shift of whole layers against each other, which so small a cell can exaggerate.", "the_site_in_the_clean_stack_in_HSE06": {"atoms": [{"atom": "O85", "bonds_angstrom": ["Si 1.622", "Zr 2.101", "Zr 2.529"], "bond_angles_degrees": [86.2, 91.6, 138.9], "iao_charge": -0.89}], "distances_between_its_neighbours_angstrom": [3.04, 3.18, 3.49]}, "band_edges_eV": {"HSE06": {"amorphous ZrO₂": {"valence": 0.0, "conduction": 5.06}, "amorphous SiO₂": {"valence": -0.46, "conduction": 7.01}}, "HISS": {"amorphous ZrO₂": {"valence": 0.0, "conduction": 5.85}, "amorphous SiO₂": {"valence": -0.59, "conduction": 7.96}}, "TASK": {"amorphous ZrO₂": {"valence": 0.0, "conduction": 4.67}, "amorphous SiO₂": {"valence": -0.46, "conduction": 8.04}}, "r²SCAN": {"amorphous ZrO₂": {"valence": 0.0, "conduction": 3.99}, "amorphous SiO₂": {"valence": -0.37, "conduction": 5.99}}}, "lowest held charges as the Fermi level rises through the gap of amorphous ZrO₂": {"HSE06": ["+2", "0"], "HISS": ["+2", "0"], "TASK": ["+2", "0"], "r²SCAN": ["+2", "0"]}, "charge_transition_levels": [{"charges": "+2/+1", "eV": {"HSE06": 5.28, "HISS": 5.9, "TASK": 5.07, "r²SCAN": 4.52}, "against amorphous ZrO₂": {"over the conduction edge": ["HSE06", "HISS", "TASK", "r²SCAN"]}, "in_HSE06": {"both_charges_can_be_the_lowest": false, "mass_weighted_distortion_angstrom_root_u": 13.3, "note": "The two charges differ in their bonds, so the distortion and any relaxation energy include that rebonding, which may have a barrier.", "from the edges of amorphous ZrO₂, eV": {"over_valence": 5.28, "under_conduction": -0.21}, "from the edges of amorphous SiO₂, eV": {"over_valence": 5.74, "under_conduction": 1.73}, "at the fixed atoms of charge +1": {"vertical_level_eV": 0.83, "relaxation_energy_eV": 4.44}, "eV in a cell of twice the area": 5.13}}, {"charges": "+2/0", "eV": {"HSE06": 4.19, "HISS": 4.83, "TASK": 3.9, "r²SCAN": 3.47}, "against amorphous ZrO₂": {"in the gap": ["HSE06", "HISS", "TASK", "r²SCAN"]}, "in_HSE06": {"both_charges_can_be_the_lowest": true, "mass_weighted_distortion_angstrom_root_u": 15.0, "note": "The two charges differ in their bonds, so the distortion and any relaxation energy include that rebonding, which may have a barrier.", "from the edges of amorphous ZrO₂, eV": {"over_valence": 4.19, "under_conduction": 0.87}, "from the edges of amorphous SiO₂, eV": {"over_valence": 4.66, "under_conduction": 2.82}, "eV in a cell of twice the area": 4.13}}, {"charges": "+1/0", "eV": {"HSE06": 3.11, "HISS": 3.75, "TASK": 2.73, "r²SCAN": 2.41}, "against amorphous ZrO₂": {"in the gap": ["HSE06", "HISS", "TASK", "r²SCAN"]}, "in_HSE06": {"both_charges_can_be_the_lowest": false, "mass_weighted_distortion_angstrom_root_u": 5.6, "note": "The two charges differ in their bonds, so the distortion and any relaxation energy include that rebonding, which may have a barrier.", "from the edges of amorphous ZrO₂, eV": {"over_valence": 3.11, "under_conduction": 1.95}, "from the edges of amorphous SiO₂, eV": {"over_valence": 3.57, "under_conduction": 3.9}, "at the fixed atoms of charge +1": {"vertical_level_eV": 4.77, "relaxation_energy_eV": 1.66}, "at the fixed atoms of charge 0": {"vertical_level_eV": 1.34, "relaxation_energy_eV": 1.77}, "eV in a cell of twice the area": 3.13}}], "U = E(q+1) + E(q−1) − 2E(q), in eV, by q": {"+1": {"HSE06": -2.16, "HISS": -2.15, "TASK": -2.34, "r²SCAN": -2.1}}, "charge_states": [{"charge": "+2", "formation_energy_eV": {"HSE06": -2.67, "HISS": -3.5, "r²SCAN": -1.03}, "in_HSE06": {"net_spin_moment_mu_B": 0, "atoms": [{"atom": "Si146", "bonds_angstrom": {"O176": 1.617, "O157": 1.635, "O118": 1.638, "O223": 1.657}, "bond_angles_degrees": [102.2, 104.4, 109.8, 110.5, 112.3, 117.5], "iao_charge": 1.8, "iao_charge_in_the_clean_stack": 1.79}, {"atom": "Zr21", "bonds_angstrom": {"O102": 1.987, "O115": 2.013, "O170": 2.081, "O187": 2.108, "O208": 2.231, "O62": 2.411, "O216": 2.703}, "iao_charge": 1.64, "iao_charge_in_the_clean_stack": 1.68}, {"atom": "Zr31", "bonds_angstrom": {"O105": 2.008, "O115": 2.074, "O103": 2.146, "O187": 2.186, "O223": 2.197, "O89": 2.311, "O203": 2.319}, "iao_charge": 1.65, "iao_charge_in_the_clean_stack": 1.62}, {"atom": "Zr27", "bonds_angstrom": {"O81": 1.916, "O99": 2.133, "O169": 2.181, "O178": 2.223, "O70": 2.237, "O223": 2.373}, "iao_charge": 1.7, "iao_charge_in_the_clean_stack": 1.69}, {"atom": "O157", "bonds_angstrom": {"Si127": 1.628, "Si146": 1.635}, "bond_angles_degrees": [153.7], "iao_charge": -0.92, "iao_charge_in_the_clean_stack": -0.83}], "distances_across_the_defect_angstrom": {"Zr21–Zr31": 3.39, "Si146–Zr31": 3.45, "Si146–Zr21": 4.58}, "new_bonds_angstrom": {"Zr13–O70": 2.57, "Zr15–O186": 2.53, "Zr21–O216": 2.7, "Zr27–O169": 2.18, "Si146–O157": 1.63}, "broken_bonds_angstrom": {"Zr27–O157": 3.07}, "largest_move_of_a_host_atom_angstrom": {"within 5 Å": 1.41, "beyond": 1.64}, "included_correction_for_periodic_images_eV": 0.15, "near_atoms_angstrom": {"O115": [-1.46, -1.22, 1.23], "O187": [0.83, -0.8, 2.0], "O118": [-1.91, 0.09, -1.3], "Zr21": [0.15, -2.32, 0.71], "Si146": [-1.67, 1.62, -0.75], "O176": [-0.19, 2.14, -1.16], "Zr31": [-0.95, 0.41, 2.41], "O223": [-1.91, 1.67, 0.89], "O62": [-1.31, -2.63, -1.18], "Si132": [-2.54, -1.44, -1.41], "O170": [2.15, -2.61, 0.22], "O203": [0.97, 1.64, 2.84], "Si128": [0.97, 3.27, -1.21], "O175": [2.34, 2.5, -1.58], "Zr32": [2.5, 0.22, 2.96], "O75": [-3.59, -1.79, -0.26], "O54": [3.87, -0.37, 1.15], "O157": [-2.68, 2.78, -1.29], "O102": [0.37, -3.48, 2.31], "O103": [-0.66, -0.8, 4.16], "O89": [-2.99, -0.45, 3.06], "O208": [0.11, -4.37, -0.16], "O216": [-2.07, -3.85, 0.93], "O105": [-1.67, 1.65, 3.8], "Zr27": [-3.72, 3.04, 1.6], "O178": [-4.83, 1.12, 1.41], "O81": [-2.51, 4.12, 2.61], "Si127": [-3.22, 4.32, -1.38], "O169": [-4.2, 4.38, -0.06], "O99": [-4.31, 2.39, 3.54], "O70": [-5.45, 4.33, 2.19]}}, "change of HSE06's formation energy in a cell of twice the area, eV": 0.12}, {"charge": "+1", "formation_energy_eV": {"HSE06": 2.6, "HISS": 2.41, "r²SCAN": 3.49}, "in_HSE06": {"net_spin_moment_mu_B": 1, "atoms": [{"atom": "Si146", "bonds_angstrom": {"O176": 1.622, "O118": 1.625, "O223": 1.655}, "bond_angles_degrees": [113.4, 114.7, 115.1], "iao_charge": 1.41, "iao_charge_in_the_clean_stack": 1.79}, {"atom": "Zr21", "bonds_angstrom": {"O170": 1.983, "O102": 2.021, "O115": 2.022, "O187": 2.123, "O208": 2.231, "O62": 2.364, "O216": 2.731}, "iao_charge": 1.59, "iao_charge_in_the_clean_stack": 1.68}, {"atom": "Zr31", "bonds_angstrom": {"O105": 2.012, "O115": 2.072, "O103": 2.149, "O187": 2.15, "O223": 2.209, "O203": 2.291, "O89": 2.332}, "iao_charge": 1.56, "iao_charge_in_the_clean_stack": 1.62}], "distances_across_the_defect_angstrom": {"Si146–Zr31": 3.05, "Zr21–Zr31": 3.36, "Si146–Zr21": 3.81}, "new_bonds_angstrom": {"Zr21–O216": 2.73}, "largest_move_of_a_host_atom_angstrom": {"within 5 Å": 0.41, "beyond": 0.18}, "hirshfeld_spins": {"Si146": 0.49, "Zr31": 0.1, "O223": 0.08}, "hyperfine_couplings_MHz": [{"atom": "Si146", "isotope": "Si-29", "isotropic": -652.5, "principal_values": [-741.3, -608.2, -608.0]}, {"atom": "O223", "isotope": "O-17", "isotropic": -61.6, "principal_values": [-86.9, -49.3, -48.6]}, {"atom": "O118", "isotope": "O-17", "isotropic": -51.6, "principal_values": [-73.4, -41.1, -40.3]}, {"atom": "O176", "isotope": "O-17", "isotropic": -37.6, "principal_values": [-59.9, -26.8, -25.9]}], "localised_orbitals": [{"eV": 1.68, "spin": "up", "filling": 1.0, "share_on_the_near_atoms": 0.94, "largest_shares": {"Si146": 0.48, "O223": 0.1, "O118": 0.09, "O176": 0.09}}, {"eV": 4.36, "spin": "down", "filling": 0.0, "share_on_the_near_atoms": 0.89, "largest_shares": {"Si146": 0.36, "Zr31": 0.12, "O223": 0.07, "Zr21": 0.07}}], "included_correction_for_periodic_images_eV": 0.01, "near_atoms_angstrom": {"Si146": [-1.13, 1.08, -0.49], "O115": [-1.5, -1.25, 1.3], "O118": [-1.93, -0.03, -1.37], "Zr21": [0.11, -2.32, 0.7], "O187": [0.81, -0.9, 2.11], "O223": [-1.9, 1.55, 0.89], "Zr31": [-0.9, 0.36, 2.46], "O176": [-0.52, 2.32, -1.34], "O170": [1.98, -2.41, 0.05], "O62": [-1.32, -2.63, -1.15], "Si132": [-2.59, -1.54, -1.42], "O203": [0.99, 1.58, 2.87], "O175": [2.11, 2.39, -1.47], "Si128": [0.79, 3.31, -1.24], "Zr32": [2.51, 0.17, 3.02], "O75": [-3.62, -1.83, -0.24], "O54": [3.9, -0.54, 1.23], "O102": [0.33, -3.55, 2.29], "O89": [-2.97, -0.46, 3.15], "O103": [-0.62, -0.81, 4.24], "O208": [0.09, -4.37, -0.17], "O105": [-1.65, 1.65, 3.8], "O216": [-2.1, -3.89, 0.95]}}, "change of HSE06's formation energy in a cell of twice the area, eV": -0.02, "higher_forms_without_the_electronic_search": {"r²SCAN": [{"eV_higher": 0.16, "net_spin_moment_mu_B": 1, "new_bonds_angstrom": {"Zr21–O216": 2.76}}]}}, {"charge": "0", "formation_energy_eV": {"HSE06": 5.72, "HISS": 6.16, "r²SCAN": 5.9}, "in_HSE06": {"net_spin_moment_mu_B": 0, "atoms": [{"atom": "Si146", "bonds_angstrom": {"O176": 1.664, "O118": 1.67, "O223": 1.735}, "bond_angles_degrees": [104.2, 107.3, 109.3], "iao_charge": 1.09, "iao_charge_in_the_clean_stack": 1.79}, {"atom": "Zr21", "bonds_angstrom": {"O170": 2.018, "O115": 2.043, "O187": 2.08, "O102": 2.136, "O208": 2.278, "O62": 2.33}, "iao_charge": 1.56, "iao_charge_in_the_clean_stack": 1.68}, {"atom": "Zr31", "bonds_angstrom": {"O105": 2.051, "O115": 2.119, "O223": 2.152, "O187": 2.154, "O103": 2.194, "O89": 2.277, "O203": 2.362}, "iao_charge": 1.49, "iao_charge_in_the_clean_stack": 1.62}], "distances_across_the_defect_angstrom": {"Si146–Zr31": 2.86, "Zr21–Zr31": 3.24, "Si146–Zr21": 3.34}, "largest_move_of_a_host_atom_angstrom": {"within 5 Å": 0.27, "beyond": 0.08}, "localised_orbitals": [{"eV": 1.97, "spin": "both", "filling": 1.0, "share_on_the_near_atoms": 0.93, "largest_shares": {"Si146": 0.43, "Zr21": 0.09, "O118": 0.09, "O223": 0.07}}], "included_correction_for_periodic_images_eV": 0.0, "near_atoms_angstrom": {"Si146": [-0.97, 0.87, -0.38], "Zr21": [0.14, -2.12, 0.61], "O118": [-2.0, 0.0, -1.38], "O187": [0.83, -0.88, 2.14], "O176": [-0.44, 2.23, -1.19], "O223": [-1.93, 1.5, 0.92], "Zr31": [-0.91, 0.35, 2.42], "O115": [-1.55, -1.47, 1.56], "O62": [-1.35, -2.58, -1.11], "O170": [2.08, -2.46, 0.14], "Si132": [-2.62, -1.49, -1.44], "O203": [1.06, 1.59, 2.86], "O175": [2.15, 2.4, -1.41], "Si128": [0.81, 3.28, -1.16], "Zr32": [2.54, 0.18, 3.04], "O75": [-3.66, -1.83, -0.28], "O54": [3.93, -0.52, 1.24], "O102": [0.31, -3.51, 2.23], "O208": [0.07, -4.26, -0.16], "O103": [-0.55, -0.77, 4.28], "O89": [-2.91, -0.24, 3.33], "O105": [-1.49, 1.77, 3.79]}}, "change of HSE06's formation energy in a cell of twice the area, eV": 0.0, "higher_forms_without_the_electronic_search": {"r²SCAN": [{"eV_higher": 1.03, "net_spin_moment_mu_B": 0, "new_bonds_angstrom": {"Zr13–O70": 2.41, "Zr15–O186": 2.67, "Zr16–O225": 2.39, "Zr21–O216": 2.6, "Zr22–O216": 2.77}, "broken_bonds_angstrom": {"Zr5–O170": 2.88, "Zr16–O102": 3.05, "Zr27–O70": 2.92, "Si146–O223": 4.05}}]}}], "to_add_to_HSE06's_formation_energies_eV": {"with O from amorphous SiO₂ that is in equilibrium with the element Si": -4.29}, "charges_tried_and_not_held": {"HSE06": {"−1": "an electron lay in the stack's own empty states, wholly or in part"}, "r²SCAN": {"−1": "an electron lay in the stack's own empty states, wholly or in part"}}, "agreement_of_the_functionals": {"formation_energies_of_one_sign": "3 of 3"}, "run_times": ["r²SCAN relaxation in our DFT code, 16 runs (224 to 225 atoms): 62 to 394 s each on 16 vCPUs (AMD EPYC, Intel Xeon).", "search of the defect's forms with the learned potential PET-MAD, 2 runs (224 atoms): 230 to 292 s each on 16 vCPUs (AMD EPYC, Intel Xeon).", "r²SCAN single point with a search for lower states in our DFT code, 4 runs (224 to 225 atoms): 164 to 851 s each on 16 vCPUs (AMD EPYC, Intel Xeon).", "r²SCAN rough single points on the proposed forms in our DFT code, 4 runs (224 atoms): 24 to 98 s each on 16 vCPUs (AMD EPYC, Intel Xeon).", "relaxations with a learned potential, and not DFT, 6 runs (224 atoms): 9 to 13 s each on one shared H100.", "HSE06 relaxation in our DFT code, 5 runs (224 to 225 atoms): 259 to 2,688 s each on 16 vCPUs (AMD EPYC, Intel Xeon).", "HSE06 single point with a search for lower states in our DFT code, 7 runs (224 to 225 atoms): 636 to 3,429 s each on 32 vCPUs (AMD EPYC, Intel Xeon).", "HISS single point with a search for lower states in our DFT code, 4 runs (224 to 225 atoms): 663 to 1,016 s each on 32 vCPUs (AMD EPYC).", "TASK single point with a search for lower states in our DFT code, 4 runs (224 to 225 atoms): 143 to 1,431 s each on 16 vCPUs (AMD EPYC, Intel Xeon).", "HSE06 relaxation in our DFT code (450 atoms): 30 s on one H200.", "HSE06 relaxation in our DFT code, 3 runs (449 atoms): 60 to 135 s each on one H100."]}